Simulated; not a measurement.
{"formula": "Li3GaF6", "space_group": "C2/c", "property": "relaxed structure and formation energy", "method": {"name": "r²SCAN", "program": "dft", "known_error": "On oxides and halides in our tests, it missed measured formation enthalpies by 0.07 eV per atom and volumes by 1% on average. Its competing phases and elements may have used any of our builds. Put on one zero, their energies agreed within 0.13 meV per atom in nine of ten, but about one magnetic run in fifty ended in another state."}, "notes": ["A learned potential took the relaxation's first steps, and DFT finished it. No distortion of lower symmetry was looked for, except any that an order of spins or orbitals brings, so the crystal may be unstable against one.", "The hull is built from a list of measured and predicted phases of these elements, in the same method. Most of those were relaxed by a learned potential and then loosely by DFT, which in a few left the potential's cell as it was.", "A label such as Li1 counts that element's sites, in the structure's order.", "The formation energy is relative to bcc Li, α-Ga and F₂ molecules.", "The gap of a halide in r²SCAN is typically 25 to 35% too narrow, by our tests."], "structure": {"cell": {"a": 14.233, "b": 8.539, "c": 9.915, "beta": 95.56}, "sites": [["Li", "4e", 0, 0.1861, 0.25], ["Li", "8f", 0.0205, 0.3477, 0.5335], ["Li", "8f", 0.1418, 0.1498, 0.77], ["Li", "8f", 0.1688, 0.2949, 0.0506], ["Li", "8f", 0.2029, 0.1419, 0.4317], ["Ga", "4a", 0, 0, 0], ["Ga", "8f", 0.1612, 0.4969, 0.2936], ["F", "8f", 0.0727, 0.0048, 0.1671], ["F", "8f", 0.0735, 0.1642, 0.4338], ["F", "8f", 0.077, 0.1627, 0.938], ["F", "8f", 0.08, 0.4924, 0.9333], ["F", "8f", 0.0917, 0.3398, 0.1946], ["F", "8f", 0.0987, 0.3419, 0.6921], ["F", "8f", 0.2313, 0.3396, 0.8863], ["F", "8f", 0.2389, 0.3451, 0.3907], ["F", "8f", 0.2501, 0.0219, 0.8405]], "relaxed_in": "r²SCAN", "before_relaxation": {"source": "a measured one from the Crystallography Open Database", "space_group": "C2/c", "cell": {"a": 14.367, "b": 8.571, "c": 9.994, "beta": 94.78}, "sites": [["Li", "4e", 0, 0.1885, 0.25], ["Li", "8f", 0.0221, 0.35, 0.5373], ["Li", "8f", 0.1408, 0.1477, 0.7681], ["Li", "8f", 0.1679, 0.2899, 0.0519], ["Li", "8f", 0.2028, 0.141, 0.4317], ["Ga", "4a", 0, 0, 0], ["Ga", "8f", 0.1619, 0.4972, 0.2947], ["F", "8f", 0.0721, 0.0051, 0.1652], ["F", "8f", 0.0732, 0.1634, 0.4342], ["F", "8f", 0.0763, 0.1616, 0.9371], ["F", "8f", 0.0791, 0.4929, 0.9319], ["F", "8f", 0.0936, 0.3407, 0.196], ["F", "8f", 0.1004, 0.3425, 0.6933], ["F", "8f", 0.2306, 0.3408, 0.8881], ["F", "8f", 0.2378, 0.3462, 0.392], ["F", "8f", 0.2487, 0.0205, 0.8372]]}}, "values": {"formation_energy_eV_per_atom": -3.096, "energy_above_hull_meV_per_atom": 0, "cohesive_energy_eV_per_atom": 4.38, "band_gap_eV": 7.62, "gap_is_direct": true, "least_direct_gap_eV": 7.62, "density_g_per_cm3": 3.4, "volume_Å3_per_atom": 10.0, "magnetic_order": "none", "dimensions_of_bonding": 3, "is_polar": false, "nearest_neighbours_Å": {"Li–F": 1.83, "Ga–F": 1.87}, "neighbours": {"Li1": "6 F (2 at 1.97, 2 at 2.02 and 2 at 2.08 Å) [LiF₆ octahedron, angles 79 to 96°]", "Li2": "6 F (5 at 1.84 to 2.14 and 1 at 2.64 Å) [LiF₆ octahedron, uneven bonds, angles 75 to 105°]", "Li3": "6 F (4 at 1.89 to 1.98 and 2 at 2.30 to 2.44 Å) [LiF₆ octahedron, uneven bonds, angles 71 to 105°]", "Li4": "6 F at 1.89 to 2.35 Å [LiF₆ octahedron, uneven bonds, angles 73 to 110°]", "Li5": "4 F at 1.83 to 1.88 Å [LiF₄ tetrahedron, angles 93 to 120°]", "Ga1 and Ga2": "6 F at 1.87 to 1.93 Å [GaF₆ octahedron, angles 85 to 95°]", "F1 and F6": "1 Ga at 1.87 to 1.88 Å and 2 Li at 1.84 to 2.08 Å", "F2 and F9": "3 Li at 1.83 to 2.17 Å and 1 Ga at 1.90 to 1.93 Å", "F3": "1 Ga at 1.91 Å and 3 Li (1 at 1.98, 1 at 1.99 and 1 at 2.14 Å)", "F4, F7 and F8": "1 Ga at 1.89 to 1.90 Å and 3 Li (2 at 1.87 to 1.97 and 1 at 2.30 to 2.44 Å)", "F5": "1 Ga at 1.89 Å and 3 Li (1 at 1.92, 1 at 1.97 and 1 at 2.64 Å)"}, "shortest_distances_of_other_pairs_Å": {"Li–Li": 2.59, "Li–Ga": 2.94}, "lowest_mixture_of_other_formulas": [{"formula": "LiGaF4", "space_group": "P2_1/c", "share_of_atoms": 0.6, "formation_energy_eV_per_atom": -3.013, "structure_is_by_analogy": true}, {"formula": "LiF", "space_group": "Fm-3m", "share_of_atoms": 0.4, "formation_energy_eV_per_atom": -3.171, "structure_is_from": "the Materials Project"}], "energy_above_that_mixture_meV_per_atom": -20}, "measured": ["Measured at an unlisted temperature: a = 14.367 Å, b = 8.571 Å, c = 9.994 Å and β = 94.78° (Köhler and Tyagi, Zeitschrift für Kristallographie - New Crystal Structures 214, 25, 1999; COD 8101456). The relaxed volume is 2.2% smaller. In the measured cell, the relaxed fractional coordinates put every atom within 0.05 Å of its measured place.", "Measured: volume 10.22 Å³/atom (293 K, diffraction)."], "notes_on_the_results": {"notes": ["Through its 4 to 6 F, each Li shares a face with 0 to 1 Li, edges with 1 to 3 Li and 0 to 2 Ga, and corners with 3 to 6 Li (Li–F–Li 107 to 124°) and 2 to 4 Ga. Through its 6 F, Ga1 shares edges with 4 Li, and corners with 8 Li. Through its 6 F, Ga2 shares edges with 4 Li, and corners with 9 Li.", "Learned potentials relaxed some other structures of this formula and put them higher, and DFT didn't calculate them. The nearest is in space group Fm-3m, and is estimated to lie about 210 meV per atom higher.", "The relaxed crystal is itself among the listed phases, one from the Materials Project, and the Materials Project or the COD lists a sample in its space group.", "No moments survive from a start with parallel spins.", "The band gap is direct, at Γ."]}, "run_times": {"relaxation_and_ground_state": ["The learned potential PET-MAD, first guess at the structure, which DFT may not use (60 atoms): 10 s on 4 vCPUs (AMD EPYC).", "r²SCAN single point, 2 runs (60 atoms): 22 s (18 k-points, spin-polarised) and 25 s (72 k-points) on 16 vCPUs (Intel Xeon).", "r²SCAN relaxation (60 atoms, 18 k-points, 5 steps): 15 s on 16 vCPUs (Intel Xeon).", "r²SCAN single point with band energies, 2 runs (60 atoms, 18 k-points): 8 s (bands at 5 k-points) and 28 s (bands at 58 k-points) on 16 vCPUs (Intel Xeon).", "Together these used 27 vCPU-minutes."]}}